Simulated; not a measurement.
{"formula": "CsKVS3", "space_group": "C2/m", "property": "spin–orbit splittings at the band edges", "method": {"name": "r²SCAN with spin–orbit coupling", "program": "dft", "known_error": "In our tests on 11 semiconductors with no atom heavier than tellurium, r²SCAN's split-off energies were typically 5% under the measured ones (in Carrier and Wei, arXiv:cond-mat/0403409), while its gaps are usually too narrow, and its spin splittings have had only one test against measurement (Sakano et al., arXiv:1205.3005)."}, "notes": ["The bands, and so the gap, were made self-consistent with spin–orbit coupling, with no atom moved.", "The crystal has an inversion, which with time reversal keeps every level twofold, so no band's spins are split.", "Coordinates of k are in the reciprocal axes of the conventional cell."], "caution": "The crystal's structure or ground state is in some doubt; see the notes after the results.", "values": {"r²SCAN_gap_without_the_coupling_eV": 0.85, "r²SCAN_gap_with_the_coupling_eV": 0.85, "valence_top_at": "near k = (0.41, 0.51, −0.49)", "conduction_bottom_at": "Γ", "valence_spin_splitting_meV": 0, "valence_spin_splitting_coefficient_α_eV_Å": 0, "conduction_spin_splitting_meV": 0, "conduction_spin_splitting_coefficient_α_eV_Å": 0}, "structure": {"cell": {"a": 13.385, "b": 6.971, "c": 9.742, "beta": 128.26}, "sites": [["Cs", "4i", 0.2055, 0, 0.8204], ["K", "4i", 0.4192, 0, 0.6489], ["V", "4i", 0.1124, 0, 0.1723], ["S", "4g", 0, 0.2504, 0], ["S", "4i", 0.1174, 0, 0.3958], ["S", "4i", 0.3012, 0, 0.2472]], "relaxed_in": "r²SCAN+rVV10", "starting_structure": "a guess, made by putting other elements into another crystal's structure, and relaxing or resizing it with learned potentials"}, "ground_state": {"method": "r²SCAN+rVV10", "program": "dft", "energy_above_hull_meV_per_atom": 3, "magnetic_order": "none"}, "notes_on_the_results": {"notes": ["Without the coupling, neither edge is a threefold level that lies clear of the other bands, so no split-off energy is given.", "The remaining notes are on the crystal's structure and ground state.", "At its size, the gap in r²SCAN+rVV10 is typically 20 to 40% too narrow, by our tests, and can be under half the real one."]}, "run_times": {"this_property": ["r²SCAN single point, 2 runs (12 atoms): 7 s (36 k-points) and 20 s (120 k-points) on 4 vCPUs (Intel Xeon).", "r²SCAN single point with band energies, 2 runs (12 atoms, 72 k-points): 7 s (bands at 35 k-points) and 14 s (bands at 116 k-points) on 16 vCPUs (AMD EPYC).", "r²SCAN single point with band energies (12 atoms, 72 k-points, bands at 15 k-points): 16 s on 4 vCPUs (Intel Xeon).", "r²SCAN+SOC single point with band energies (12 atoms, 45 k-points, with a search for the band edges over many further k-points): 14 s on 16 vCPUs (AMD EPYC).", "Together these used 12 vCPU-minutes."]}}